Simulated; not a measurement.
{"molecule": "MeCp", "what": "The cross section and rate for the ionisation of methylcyclopentadienyl radical by electrons, with its polarisability, in the gas", "formula": "C6H7", "smiles": "CC1=CC=C[CH]1", "about": "Each species is calculated as one molecule in vacuum, in its lowest form found. Molecules are chosen to fill series, and some have never been made.", "method": {"structure": "The lowest form found of the neutral, a doublet, from starts that the learned potential OrbMol-v2 proposed. It was relaxed in ωB97X-D3(BJ), in PySCF.", "cross_section": "The binary-encounter-Bethe (BEB) model of Kim and Rudd (Phys. Rev. A 50, 3954), a formula with no fitted constant, on the binding and kinetic energies of Hartree–Fock orbitals from PySCF 2.15.1. Those are in def2-TZVP. The level with the largest share (79%) of the orbital that ωB97X-D3(BJ)'s ion lacks is moved to ωB97M-V's vertical ionisation energy, as is any that lies above that, and the others keep Hartree–Fock's energies, which are often too deep. The rates depend strongly on those levels, so they're rougher than the peak. It's the total over all the ions that a collision gives, but leaves out excitation followed by autoionisation. Orbitals of like energies are listed together.", "on_G₀W₀'s_levels": "The same sum, on ωB97X-D3(BJ)'s orbitals in that basis, with their binding energies from PySCF's G₀W₀ (density-fitted, by analytic continuation), and with no level moved. Each estimates a band of the photoelectron spectrum, without spin–orbit coupling, though beyond about 20 eV a real band often breaks up into satellites. Levels that DFT puts deeper than 40 eV only keep DFT's energies, and are marked so. A level's make-up is Löwdin's, in the free atoms' orbitals. Each spin has levels of its own, which only roughly stand for the ion's multiplets.", "dipole_and_polarisability": "ωB97M-V without its VV10 term, in PySCF, with all electrons in x2c-TZVPPall and diffuse functions. The polarisability is the electronic part alone, from the dipole in small static fields."}, "checks_against_measurements": ["On 13 measured peak cross sections of main-group molecules (etchants, CO2 and halides of Si, Ga, Ge and Sn), BEB on Hartree–Fock's levels is off by a mean of 1.54 Å² (20.6%), and it misses the limits that were set beforehand (20% in values, 50% in their differences, and 85% of those with the right sign). Its mean signed error is -9.8%, and its largest is 3.71 Å². Its differences between related molecules are 38% off, and 10 of the 11 that are clearly not zero have the right sign. On those 13, BEB on G₀W₀'s levels is off by 22.7%, and misses the limits too. On 7 more (alcohols, oxides of nitrogen and C2H2), which are too few to judge, the two are off by 12.5% and 20.6%, or 16.1% and 19.5% with a rough value for SiMe4.", "The rates, and the cross sections away from the peak, aren't checked.", "On 240 measured photoelectron bands up to 20 eV, of 50 small closed-shell molecules with no metal (matched in order), G₀W₀ is off by a mean of 0.24 eV (1.6%) and at most 1.0 eV, which passes the limit of 3% that was set beforehand. On 58 measured first bands of closed shells, many with heavy atoms, G₀W₀ is off by a mean of 0.15 eV (1.3%) and at most 0.5 eV, which passes the limit of 3% that was set beforehand. Radicals' aren't checked.", "On 16 measured polarisabilities (of hydrides, halides, three metallocenes and OsO4), ωB97M-V is off by a mean of 0.31 Å³ (3.6%), which passes the limit of 6% that was set beforehand, as do its trends. It had no case like this one, so this counts as unchecked."], "doubts": ["Some of these results are doubtful; see the notes after them."], "vertical_ionisation_energy_eV": {"ωB97M-V": 7.96, "PBE0-D3(BJ)": 7.97, "r²SCAN-D4": 7.93, "B2GP-PLYP-D3(BJ)": 8.08, "CCSD(T)": 8.16}, "Hartree–Fock_orbitals_[binding_eV,kinetic_eV,electrons]": [[8.2, 29.9, 1], [8.7, 29.7, 1], [9.0, 32.5, 1, "moved to the ionisation energy"], [12.1, 24.7, 1], [13.4, 35.8, 2], [13.9, 26.1, 1], [14.0, 38.3, 3], [14.2, 35.5, 1], [15.0, 34.2, 2], [15.2, 25.1, 1], [15.7, 28.7, 2], [16.0, 24.6, 1], [18.3, 30.6, 2], [19.4, 33.8, 2], [20.0, 34.8, 2], [23.5, 39.5, 1], [24.2, 38.7, 1], [26.1, 42.4, 2], [27.1, 37.0, 1], [27.9, 38.4, 1], [31.4, 38.7, 2], [305.5, 435.9, 12]], "BEB_cross_section_Å²": {"8 eV": 0.00374, "10 eV": 0.565, "12 eV": 1.19, "15 eV": 2.31, "20 eV": 5.05, "30 eV": 9.28, "50 eV": 12.8, "70 eV": 13.6, "100 eV": 13.2, "200 eV": 10.4, "500 eV": 6.07, "1000 eV": 3.67}, "its_peak": {"eV": 74, "Å²": 13.6}, "BEB_rate_coefficient_for_Maxwellian_electrons_m³_per_s": {"kT = 2 eV": {"value": 6.3e-16, "with_the_methods'_highest_and_lowest_ionisation_energies": [6e-16, 6.4e-16]}, "kT = 3 eV": {"value": 3.8e-15, "with_the_methods'_highest_and_lowest_ionisation_energies": [3.7e-15, 3.8e-15]}, "kT = 5 eV": {"value": 2e-14, "with_the_methods'_highest_and_lowest_ionisation_energies": [2e-14, 2e-14]}, "kT = 10 eV": {"value": 9.7e-14, "with_the_methods'_highest_and_lowest_ionisation_energies": [9.6e-14, 9.7e-14]}}, "on_G₀W₀'s_levels": {"G₀W₀_levels_[binding_eV,kinetic_eV,electrons,make-up]": [[8.3, 32.2, 2, "96% C 2p"], [8.4, 31.4, 1, "99% C 2p"], [11.8, 25.9, 1, "91% C 2p"], [12.5, 36.7, 2, "74% C 2p, 24% H 1s"], [12.7, 27.2, 1, "85% C 2p"], [12.9, 40.5, 1, "87% C 2p"], [13.0, 37.7, 3, "79% C 2p"], [13.8, 35.6, 2, "70% C 2p, 27% H 1s"], [14.6, 25.3, 1, "66% C 2p, 29% H 1s"], [14.8, 28.9, 2, "60% C 2p, 34% H 1s"], [14.9, 25.2, 1, "71% C 2p, 24% H 1s"], [16.7, 32.2, 2, "63% C 2p, 22% H 1s"], [17.5, 33.5, 2, "54% C 2p, 24% H 1s"], [18.0, 35.5, 2, "52% C 2p, 22% C 2s"], [20.9, 40.4, 1, "46% C 2s, 32% C 2p"], [21.3, 40.2, 1, "46% C 2s, 31% C 2p"], [22.5, 43.0, 2, "56% C 2s, 30% C 2p"], [24.0, 38.3, 2, "56% C 2s, 22% C 2p"], [26.7, 39.3, 2, "68% C 2s, 22% C 2p"], [279.6, 435.4, 12, "99% C 1s", "DFT's"]], "BEB_cross_section_Å²": {"10 eV": 0.533, "12 eV": 1.15, "15 eV": 2.66, "20 eV": 5.89, "30 eV": 10.6, "50 eV": 14.4, "70 eV": 15.1, "100 eV": 14.5, "200 eV": 11.4, "500 eV": 6.62, "1000 eV": 3.99}, "its_peak": {"eV": 71, "Å²": 15.1}, "BEB_rate_coefficient_for_Maxwellian_electrons_m³_per_s": {"kT = 2 eV": 6.5e-16, "kT = 3 eV": 4.1e-15, "kT = 5 eV": 2.3e-14, "kT = 10 eV": 1.1e-13}, "agreement": "Its first level, at 8.23 eV, is 3% above ωB97M-V's vertical ionisation energy. Its peak is 11% above that on Hartree–Fock's levels, and its rate at kT = 3 eV is 8% above theirs."}, "in_ωB97M-V": {"dipole_moment_D": 0.7, "mean_polarisability_Å³": 10.6}, "atoms_in_ωB97X-D3(BJ)_Å": "C 0.000 0.000 0.000; C 1.483 0.156 -0.029; C 2.433 -0.785 -0.516; C 3.691 -0.235 -0.353; C 3.543 1.099 0.258; C 2.213 1.328 0.450; H -0.317 -0.967 -0.415; H -0.380 0.079 1.034; H -0.487 0.805 -0.577; H 2.195 -1.761 -0.940; H 4.643 -0.697 -0.626; H 4.367 1.771 0.505; H 1.752 2.218 0.882", "notes_on_the_results": {"doubts": ["In ωB97M-V, MeCp⁺ at the neutral's structure is a mixture of spins (⟨S²⟩ is 0.66, against 0.00 for a pure singlet), and no energy is corrected for that."]}, "run_times": ["ωB97X-D3(BJ) relaxations of a neutral species, with its vibrations, and its single points in four functionals and with spin–orbit coupling, and its ions at that structure, its Hartree–Fock orbitals and its dipole in small fields, in PySCF (13 atoms): 669 s on 4 vCPUs (AMD EPYC).", "ωB97X-D3(BJ) single points of a neutral and its cation, with the neutral's Hartree–Fock orbitals and G0W0 levels, in PySCF (13 atoms): 80 s on 4 vCPUs (AMD EPYC)."]}